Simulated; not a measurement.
{"formula": "SrCuAlGe2", "space_group": "I-4m2", "property": "electric field gradients and quadrupole couplings", "method": {"name": "r²SCAN", "program": "dft", "known_error": "In our tests on 74 crystals, 83 quadrupole couplings of various elements lay typically 10% from the measured ones, and within 25% four times in five, though small ones can be far off."}, "notes": ["The gradients are for atoms at rest. Vzz is the tensor's principal value of largest size. A coupling is the size of eQVzz/h, for the isotope's tabulated quadrupole moment Q (Stone, IAEA, INDC(NDS)-0833, 2021)."], "caution": "Some of these results are doubtful; see the notes after them.", "structure": {"cell": {"a": 4.265, "c": 10.797}, "sites": [["Sr", "2a", 0, 0, 0], ["Cu", "2c", 0, 0.5, 0.25], ["Al", "2d", 0, 0.5, 0.75], ["Ge", "4e", 0, 0, 0.3789]], "relaxed_in": "r²SCAN", "starting_structure": "a calculated one from the Alexandria database"}, "values": {"sites": {"Sr": {"Vzz_1e21_V_per_m2": 1.24, "asymmetry": 0.0, "isotope": "87Sr", "quadrupole_coupling_size_MHz": 9.15, "highest_NQR_line_MHz": 1.53}, "Cu": {"Vzz_1e21_V_per_m2": -1.5, "asymmetry": 0.0, "Vzz_axis": "along c", "isotope": "63Cu", "quadrupole_coupling_size_MHz": 7.98, "highest_NQR_line_MHz": 3.99}, "Al": {"Vzz_1e21_V_per_m2": -0.99, "asymmetry": 0.0, "isotope": "27Al", "quadrupole_coupling_size_MHz": 3.5, "highest_NQR_line_MHz": 1.05}, "Ge": {"Vzz_1e21_V_per_m2": 10.2, "asymmetry": 0.27, "isotope": "73Ge", "quadrupole_coupling_size_MHz": 48.3, "highest_NQR_line_MHz": 7.99}}}, "ground_state": {"method": "r²SCAN", "program": "dft", "energy_above_hull_meV_per_atom": 60, "magnetic_order": "none"}, "notes_on_the_results": {"notes": ["By Löwdin's projections, Cu's d orbitals hold 9.73 electrons, and dxy + dx²−y² − (dxz + dyz)/2 − dz² is −0.01, with z along the axis of Vzz. These counts move charge from anions to cations, so they compare only between sites with like neighbours, and to about 0.03 electron. A positive imbalance makes Vzz more positive, but uneven p orbitals, which aren't counted, often outweigh it.", "At Sr, Al and Ge, a coarser mesh of k-points may change the gradient by up to a quarter, or by 0.04 × 10²¹ V/m² where it is small."]}, "run_times": {"this_property": ["r²SCAN single point with electric field gradients, 2 runs (5 atoms): 24 s (1,944 k-points) and 40 s (4,000 k-points) on 4 vCPUs.", "r²SCAN single point (5 atoms, 864 k-points): 14 s on 4 vCPUs (AMD EPYC).", "Together these used 5.2 vCPU-minutes."]}}